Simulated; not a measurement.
{"formula": "Ge4Se3S", "space_group": "P-1", "property": "point defect", "of": {"defect": "Ta on Ge's site", "site": ["Ge", "2i", 0.2415, 0.6162, 0.6207]}, "method": {"name": "r²SCAN+rVV10 supercell at one k-point, searched from several starting structures in PBEsol, corrected for its size, and set against HSE06's band edges, with the energies of the states that are stable or nearly so from a larger supercell of 144 atoms", "program": "VASP 6.6.1, with our DFT code for the band edges and the permittivity, and pydefect 0.10.1 for the correction", "known_error": "Twenty-nine levels of Ti to Cu, nearly all in tetrahedral semiconductors, were 0.2 eV from measured ones on average, but both in gaps of over 3.5 eV were 0.8 too high; formation energies were 0.5 eV off for Schottky and Frenkel pairs, nearly all in halides, and a like calculation of neutral oxygen vacancies was 0.8 eV off; those tests had no larger supercell and no 4d or 5d guest."}, "notes": ["Spin–orbit coupling is left out, though it is strong in the 5d shell of Ta, so any level or spin that involves that shell is less sure.", "The remaining notes are on the crystal's structure and ground state.", "The gap in r²SCAN+rVV10 is typically 20 to 30% too narrow, by our tests."], "caution": "Some of these results are doubtful; see the notes after them.", "structure": {"cell": {"a": 5.877, "b": 5.877, "c": 11.481, "alpha": 101.78, "beta": 102.24, "gamma": 100.62}, "sites": [["Ge", "2i", 0.1279, 0.2457, 0.1247], ["Ge", "2i", 0.2415, 0.6162, 0.6207], ["Ge", "2i", 0.244, 0.8698, 0.3799], ["Ge", "2i", 0.3624, 0.255, 0.8678], ["Se", "2i", 0.2074, 0.6968, 0.1511], ["Se", "2i", 0.2975, 0.8065, 0.8499], ["Se", "2i", 0.3034, 0.2988, 0.3547], ["S", "2i", 0.1889, 0.2113, 0.6501]], "relaxed_in": "r²SCAN+rVV10", "starting_structure": "an ordered model of a disordered alloy, made by putting other elements into a structure from the Materials Project or the Crystallography Open Database and relaxing it with the learned potential PET-OMat"}, "values": {"host_band_gap_eV": 1.45, "stable_charges": [3, 2, 1, 0, -1, -2], "transition_levels": [{"charges": "+3/+2", "above_valence_band_eV": 0.01, "below_conduction_band_eV": 1.45}, {"charges": "+2/+1", "above_valence_band_eV": 0.37, "below_conduction_band_eV": 1.08}, {"charges": "+1/0", "above_valence_band_eV": 0.65, "below_conduction_band_eV": 0.8}, {"charges": "0/-1", "above_valence_band_eV": 0.97, "below_conduction_band_eV": 0.48}, {"charges": "-1/-2", "above_valence_band_eV": 1.24, "below_conduction_band_eV": 0.21}], "formation_energy_with_fermi_level_at_valence_band_top_eV": {"+3": 2.12, "+2": 2.12, "+1": 2.49, "0": 3.15, "-1": 4.12, "-2": 5.36}, "formation_energy_with_fermi_level_in_mid_gap_eV": 3.15, "growth_for_these_energies": {"favours_the_defect": "most", "chemical_potentials_from_elements_at_0_K_eV": {"Ta": -2.45, "Ge": 0.0}, "in_equilibrium_with": ["the phases into which the crystal would decompose, in its place", "elemental Ge", "solid GeS₂ from the Materials Project", "solid GeTa₃S₆ (structure by analogy)"]}, "unpaired_electrons": {"+3": 0, "+2": 1, "+1": 2, "0": null, "-1": null, "-2": 1}, "capture_of_a_carrier": {"charge_before": 1, "captures": "electron", "zero_phonon_line_eV": 0.8, "relaxation_energy_eV": 0.52, "mean_phonon_energy_meV": 7, "huang_rhys_factor": 70.5, "classical_barrier_to_nonradiative_capture_eV": 0.04, "emission_peak_if_radiative_eV": null, "emission_width_at_300_K_eV": null}}, "ground_state": {"method": "r²SCAN+rVV10", "program": "our DFT code", "energy_above_hull_meV_per_atom": 31, "magnetic_order": "none"}, "notes_on_the_results": {"notes": ["Charges from +3 to −3 were calculated, in a supercell of 64 atoms whose images lie 11.8 Å apart. There, at one mean-value k-point, away from Γ, VASP relaxed 104 defect structures with PBEsol, and then, with r²SCAN+rVV10, the best at each charge that the defect held. A relaxation stops, often at its first step in the second functional, once it is predicted to gain under 4 meV more in the first or 8 meV in the second, and that gain is counted. One that runs out of steps may have up to 50 meV left. The size correction (after Kumagai and Oba) uses a static permittivity of 17 to 22 by axis. Each of three sites of Ge had its own search through the charges. The numbers here are for the site Ge2, on which the defect costs least in r²SCAN+rVV10, to within 0.05 eV, at a charge of 0. Of the four sites that Ge has, only three were calculated.", "Aligned by the mean electrostatic potential, HSE06's valence-band top lies 0.15 eV below r²SCAN+rVV10's, and its conduction-band bottom 0.21 eV above r²SCAN+rVV10's, whose gap is 1.10 eV with the supercell's settings. Unless it is said below, a deep level stays put while those edges move, so its depth changes by that edge's shift.", "With r²SCAN+rVV10, VASP also relaxed the states that are stable or nearly so in a larger supercell, of 144 atoms whose images lie 15.6 Å apart, and corrected them likewise. That changed their energies by −0.13 eV at +3, −0.06 eV at +2, −0.06 eV at +1, −0.08 eV at 0, −0.08 eV at −1 and −0.14 eV at −2. The results include those changes, while the structures, the relaxation that follows a capture and any other state's energy are the first cell's. Counting from the valence-band top, the first cell alone gave (+2/+1) at 0.37 eV; (+1/0) at 0.67 eV; (0/−1) at 0.98 eV; (−1/−2) at 1.30 eV.", "At a charge of +3, it has 1 S at 2.30 Å and 4 Se at 2.60 to 2.85 Å, where Ge had 1 S at 2.44 Å and 2 Se at 2.57 Å, and lies 0.4 Å off the site. At a charge of +2, with one unpaired electron and 76% of the atoms' spin on one Ta, it has 1 S at 2.36 Å, 4 Se at 2.66 to 2.87 Å and 1 Ge at 2.85 Å, where Ge had 1 S at 2.44 Å and 2 Se at 2.57 Å, and lies 0.5 Å off the site. At a charge of +1, with two unpaired electrons and 76% of the atoms' spin on one Ta, it has 1 S at 2.48 Å, 4 Se at 2.68 to 2.98 Å and 2 Ge at 2.82 to 2.94 Å, where Ge had 1 S at 2.44 Å and 2 Se at 2.57 Å, and lies 0.6 Å off the site. At a charge of 0, with three unpaired electrons and 70% of the atoms' spin on one Ta, it has 1 S at 2.49 Å, 3 Se at 2.62 to 2.73 Å and 2 Ge at 2.81 Å, where Ge had 1 S at 2.44 Å and 2 Se at 2.57 Å, and lies 0.8 Å off the site. At a charge of −1, with two unpaired electrons and 75% of the atoms' spin on one Ta, it has 1 S at 2.49 Å, 3 Se at 2.60 to 2.74 Å and 2 Ge at 2.66 Å, where Ge had 1 S at 2.44 Å and 2 Se at 2.57 Å, and lies 0.8 Å off the site.", "These energies put the crystal 31 meV per atom above its competing phases of other formulas, so it is taken as level with them, which narrows the chemical potentials' range or fixes them.", "At a charge of +1 the defect can capture an electron from the conduction-band bottom, which frees 0.80 eV. The atoms then move, by 10.6 amu^½ Å in mass-weighted distance, and give 0.52 eV to phonons, so the emission peaks at 0.28 eV. Of that relaxation, 0.04 eV is the correction for the cell's size, mostly for the ions' polarisation beyond it. The motion and its forces are only those within the cell. By the forces that set off that motion, the phonons' mean energy is 7 meV, and so the Huang–Rhys factor is 70. That makes the band 0.14 eV wide at half its height in the cold, and 0.39 eV at 300 K. The two states' parabolas cross 0.04 eV up, which is the classical barrier to capture without light. Any error in HSE06's gap passes into these energies. Stiff modes rule the phonons' mean energy, so the Huang–Rhys factor is a lower bound. This isn't the light of a transition within Ta's own d or f shells, which wasn't calculated. By these energies so much of what the capture frees goes to phonons that it would hardly give light, so its peak and width are only for information. In our tests in GaN, this method's emission peaks were 0.15 to 0.9 eV too low.", "Where Ta has a partly filled d or f shell, its levels are less sure, since r²SCAN misplaces such a shell. The spin isn't settled, since in the first supercell, with one unpaired electron the charge of 0 lies only about 0.10 eV higher than with three; and with no unpaired electrons the charge of −1 lies only about 0.09 eV higher than with two. That near the valence-band top, and at so high a charge, (+3/+2) may not lie in the gap at all, given the error of the correction for the cell's size. That near the conduction-band bottom, and at so high a charge, (−1/−2) may not lie in the gap at all, given the error of the correction for the cell's size.", "The levels on the other sites are only for information, and are from r²SCAN+rVV10's energies in the first supercell, counted from HSE06's valence-band top. On Ge3 it costs 0.14 eV more in mid-gap, and has (+3/+2) at 0.13 eV; (+2/+1) at 0.21 eV; (+1/0) at 0.56 eV; (0/−1) at 0.88 eV; (−1/−2) at 1.21 eV. On Ge1 it costs 0.36 eV more in mid-gap, and has (+2/+1) at 0.37 eV; (+1/0) at 0.60 eV; (0/−1) at 1.00 eV; (−1/−2) at 1.33 eV.", "These numbers aren't settled, and are only for information. With the Fermi level at the valence-band top, the formation energy came out at 7.53 eV at a charge of −3.", "The level (+3/+2) lies inside r²SCAN's own valence band, and would leave the gap if it moved with that edge to HSE06's. Its structure at a charge of −2 isn't described here, and may differ by bonds that are broken or made. Each charge's spin was chosen at a k-point that splits degenerate levels, and in PBEsol unless another came close there, so a higher one may be the true one. Only the nearest neighbours are listed, so longer bonds may be left out. An element's sites are numbered in the order in which the structure lists them.", "The functionals r²SCAN+rVV10, HSE06 and DD-RSH-CAM agree that this defect can turn positive (a donor level) or negative (an acceptor level), but not on its charges: in r²SCAN+rVV10 and HSE06 it is stable at a charge of +3, +2, +1, 0, −1 and −2; in DD-RSH-CAM at +2, +1, 0, −1 and −2. A level counts here however deep it is, and needn't dope the crystal. Of the levels that can be compared, (0/−1) differs most: r²SCAN+rVV10, HSE06 and DD-RSH-CAM put it 67%, 75% and 77% of the way up their gaps, and differ by 10% of the gap. These results aren't independent: each hybrid starts from r²SCAN+rVV10's structures and spins and tries no other charge, and r²SCAN+rVV10 takes HSE06's band edges."]}, "run_times": {"this_property": ["Our DFT code, r²SCAN single point (16 atoms, 32 k-points): 13 s on 4 vCPUs (AMD EPYC).", "Our DFT code, r²SCAN single point (16 atoms, 140 k-points): 18 s on 16 vCPUs (AMD EPYC).", "Our DFT code, r²SCAN single point with band energies, 3 runs (16 atoms): from 8 s (60 k-points, bands at 4 k-points) to 20 s (32 k-points, bands at 133 k-points) on 16 vCPUs (AMD EPYC), summing to 41 s.", "Our DFT code, r²SCAN single point with band energies (16 atoms, 32 k-points, bands at 15 k-points): 17 s on 4 vCPUs (AMD EPYC).", "Our DFT code, HSE06 single point with band energies (16 atoms, 60 k-points, bands at 9 k-points): 6.8 min on 32 vCPUs (AMD EPYC).", "Our DFT code, r²SCAN DFPT Γ-point phonons, permittivity and Born charges with their ground state (16 atoms, 84 k-points, 216-point k-mesh for the density and further k-points of its own for the field's response): 7.6 min on 16 vCPUs (AMD EPYC).", "pydefect, finite-size charge corrections, 121 runs: 1 to 5 s each on 4 vCPUs (AMD EPYC), summing to 5.1 min.", "Its runs, timed or not, include those on the perfect crystal, and any on an element, but not those behind its hull of competing phases."]}}